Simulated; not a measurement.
{"step": "SiH3SiH* → SiH3* + SiH*", "face": "Mo₃Si(110)", "about": "Part of a network of reactions for the thermal atomic layer deposition of Mo3Si on itself. The slab was cut from the crystal at rev-vdW-DF2's lattice (a = 4.891 Å), and is 6.7 Å thick, with its lowest 44% of atoms held and Si outermost. In rev-vdW-DF2 it had the lowest surface energy of 15 endings of 5 low-index faces that aren't polar, each in its smallest cell, at chemical potentials midway between those of the film's equilibria with its two neighbouring solids. In rev-vdW-DF2's tests of this slab with Cl, CO and an adatom, a finer k-mesh than the energies' moved an energy of adsorption by up to 0.008 eV (0.5%), a wider cell (where the site was the same) by 0.005 eV (0.3%), and more held layers by 0.05 eV (3.1%), where the percentages are of those energies' mean size.", "method": "Plane-wave PAW DFT in our DFT code. rev-vdW-DF2 made the structures and vibrations, from starts that learned potentials proposed, and r²SCAN+rVV10, optB88-vdW and RPBE are single points on those structures. optB88-vdW is close kin to rev-vdW-DF2, so their agreement shows little, and RPBE has no dispersion, so it binds large fragments too weakly. A star marks what is adsorbed. Each fragment is alone in its cell on a clean face, where a film that grows is crowded and rough. Energies are electronic, with no zero-point energy unless they say so. The slab is Mo48Si24, with its lowest 32 atoms held, in a cell of 1.35 nm² by 22.5 Å, with a dipole correction. Its k-mesh is 2×2 shifted for structures and 3×3 shifted for energies, which are extrapolated from a Gaussian smearing of 0.2 eV. Each energy had a search for lower electronic states. rev-vdW-DF2's also tested for a magnet, and the other methods have spin only where it found one. Wavenumbers are with the slab held still, so by the reduced mass the stretch of a bond to one of its atoms is too low, by up to about half where that atom is much the lighter. Reactants and products are each at their lowest found, and apart, from runs that aren't among those timed here. Atoms count as bonded within 1.22 times the sum of their covalent radii plus 0.1 Å, and hollows of different stacking aren't told apart.", "search": "The learned potential PET-MAD began 18 scans and 40 guesses with the bonds half made, and refined the lowest, which it also tried at 24 other places. Another learned potential climbed from 32 copies of the lowest tops. DFT tried 2 of the lowest paths, and a lower one may exist. Moves between sites and conformers are taken to be faster than the step. One calculator jumped between all these structures, which is the likely cause of any warning on its trajectory's energy.", "known_errors": ["Against 15 barriers of small molecules on Ru, Rh, Ir and NiAl, derived from measurements (three are those of functionals that match molecular beams, one of them RPBE), the mean absolute error was 0.41 eV (46% of the mean size) in rev-vdW-DF2, 0.50 (55%) in r²SCAN+rVV10, 0.35 (39%) in optB88-vdW and 0.16 (18%) in RPBE. On average rev-vdW-DF2 put the 7 from the gas 0.56 eV (77%) too low, the 5 splittings on the surface 0.29 eV (31%) too low and the 3 recombinations 0.28 eV (22%) too high. In rev-vdW-DF2, 29 differences between them of over 0.2 eV (0.87 on average) were 58% off, and 86% had the right sign. So rev-vdW-DF2 missed our pass mark (0.2 eV and 25%, with differences under 50% off and 85% right in sign). RPBE met it. Trends between faces are barely tested. No measured case had a halogen, a precursor or a large ligand, or was on Mo or a silicide.", "A random 162 steps were searched again on PET-MAD alone, about three times as hard and from another seed. In rev-vdW-DF2 its top was over 0.1 eV lower (about 14% of a typical barrier) in 24, and that much higher in 11. Only 10 of the lower ones were converged saddles that lead to the products, and those were at most 0.5 eV lower.", "As a test of the program alone, VASP made r²SCAN+rVV10 single points on the same structures for 1099 steps of smaller fragments without spin. Its barriers differed from our DFT code's by a mean 0.004 eV (0.6% of their mean size), and by at most 0.03."], "outcome": "The top is a saddle that was converged on DFT's forces, with a negative curvature along its mode. DFT relaxations from its two sides gave the structures before and after it. Those could stop at 0.05 eV/Å, so either may be a shelf and no true minimum.", "top_above_the_reactants_eV": {"rev-vdW-DF2": 0.44, "r²SCAN+rVV10": 0.54, "optB88-vdW": 0.38, "RPBE": 0.47, "range": "0.16 eV, 35% of their mean size (0.16 eV without RPBE)"}, "reaction_energy_eV": {"rev-vdW-DF2": -0.11, "r²SCAN+rVV10": -0.2, "optB88-vdW": -0.04, "RPBE": -0.05, "range": "0.16 eV, of values near zero (0.16 eV without RPBE)", "signs": "agree"}, "rates": {"about": "By transition-state theory, at kT/h over the highest in free energy of the top and the two sides, with no tunnelling, diffusion or count of equivalent paths. Where two fragments meet, a constant is per site, and is to be multiplied by both coverages. The adsorbate's atoms vibrate harmonically on a rigid slab, with imaginary modes and those under 50 cm⁻¹ raised to that, which understates the entropy of what is loosely bound.", "°C": [200, 300, 400], "forward": {"rev-vdW-DF2_zero_point_change_to_the_top_eV": -0.02, "rev-vdW-DF2_prefactor_over_the_top_at_300_°C_per_s": "5.0e+12", "log10_rate_constant_per_s": {"rev-vdW-DF2": [8.2, 9.0, 9.6], "r²SCAN+rVV10": [7.1, 8.1, 8.8], "optB88-vdW": [8.8, 9.5, 10.0], "RPBE": [7.8, 8.7, 9.3], "range": [1.7, 1.4, 1.2], "range_without_RPBE": [1.7, 1.4, 1.2]}}, "backward": {"rev-vdW-DF2_zero_point_change_to_the_top_eV": 0.01, "rev-vdW-DF2_prefactor_over_the_top_at_300_°C_per_s": "3.2e+12", "log10_rate_constant_per_s": {"rev-vdW-DF2": [6.6, 7.6, 8.3], "r²SCAN+rVV10": [4.4, 5.8, 6.8], "optB88-vdW": [7.9, 8.7, 9.3], "RPBE": [6.8, 7.8, 8.5], "range": [3.5, 2.9, 2.5], "range_without_RPBE": [3.5, 2.9, 2.5]}}}, "in_rev-vdW-DF2": {"apart": {"SiH3SiH*": "Si to 2 Mo and 2 Si (×2); H to 1 Mo", "SiH3*": "Si to 2 Mo and 2 Si; H to 1 Mo (×2)", "SiH*": "Si to 2 Mo and 2 Si"}, "along_the_path": {"before": {"eV_against_the_top_on_the_structures_mesh": -0.43, "parting_Si1–Si3_Å": 2.73, "bonded": "Si to 2 Mo and 2 Si (×2); H to 1 Mo"}, "top": {"eV_against_the_top_on_the_structures_mesh": 0.0, "parting_Si1–Si3_Å": 3.71, "bonded": "Si to 2 Mo and 1 Si; Si to 2 Mo and 2 Si; H to 1 Mo"}, "after": {"eV_against_the_top_on_the_structures_mesh": -0.44, "parting_Si1–Si3_Å": 4.7, "bonded": "Si to 2 Mo and 2 Si (×2); H to 1 Mo"}}, "at_the_top": {"bonds_to_the_slab_Å": {"Si1–Si(s)": [2.27], "Si1–Mo(s)": [2.4, 3.06], "Si3–Mo(s)": [2.56, 2.77], "Si3–Si(s)": [2.77, 2.8], "H4–Mo(s)": [1.85]}, "own_bonds_Å": {"Si1–H2": 1.5, "Si3–H4": 1.69, "Si3–H5": 1.51, "Si3–H6": 1.51}, "bader_charge_e": -0.3, "bader_charges_e": {"Si1": 0.6, "H2": -0.6, "Si3": 1.54, "H4": -0.55, "H5": -0.65, "H6": -0.64}, "work_function_eV": {"clean": 4.7, "with_it": 4.69}, "d_band_centre_of_the_bonded_atoms_when_clean_eV": -0.28, "largest_move_of_a_slab_atom_Å": 0.27, "wavenumbers_cm-1": "108i 138 179 268 281 351 398 467 496 499 603 693 924 1246 1441 2020 2039 2121", "structure_Å": "Si1 0.00 0.00 1.44; H2 -0.01 -0.18 2.92; Si3 -2.96 2.21 1.75; H4 -3.52 3.77 1.43; H5 -1.78 2.59 2.63; H6 -4.09 1.98 2.73; Mo(s) 1.32 -1.91 -0.55; Mo(s) 0.56 1.18 -0.58; Si(s) -1.19 -1.30 0.01; Mo(s) -2.62 0.90 -0.41; Mo(s) -3.45 3.86 -0.42; Si(s) -5.05 1.71 -0.03; Si(s) -1.03 3.08 -0.04"}}, "run_times": ["a search for a fragment's poses with the learned potential PET-MAD (78 atoms): 181 s on 16 vCPUs (AMD EPYC).", "a search for a step's saddles with the learned potential PET-MAD (78 atoms): 507 s on 16 vCPUs (AMD EPYC).", "rev-vdW-DF2 search for a saddle and its ends in our DFT code, with the learned potential PET-MAD choosing the steps (78 atoms): 544 s on 16 vCPUs (AMD EPYC).", "rev-vdW-DF2 relaxation of a slab in our DFT code (72 atoms): 31 s on 16 vCPUs (AMD EPYC).", "rev-vdW-DF2 single point on a slab in our DFT code, with a search for lower electronic states, 3 runs (72 to 78 atoms): 19 to 350 s each on 16 vCPUs (AMD EPYC).", "r²SCAN+rVV10 single point on a slab in our DFT code, with a search for lower electronic states, 2 runs (72 to 78 atoms): 95 to 203 s each on 16 vCPUs (AMD EPYC).", "optB88-vdW single point on a slab in our DFT code, with a search for lower electronic states, 2 runs (72 to 78 atoms): 30 to 73 s each on 16 vCPUs (AMD EPYC).", "RPBE single point on a slab in our DFT code, with a search for lower electronic states, 2 runs (72 to 78 atoms): 39 to 43 s each on 16 vCPUs (AMD EPYC).", "searches for saddles and their ends with a learned potential, and not DFT (78 atoms): 16 s on one shared H100.", "rev-vdW-DF2 force constants of an adsorbate by finite differences in our DFT code (78 atoms): 633 s on 16 vCPUs (AMD EPYC)."]}